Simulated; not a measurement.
{"formula": "GaAlAsP", "space_group": "R3m", "property": "quasiparticle band gap", "method": {"name": "G₀W₀ from r²SCAN, without phonons or spin–orbit coupling, but for the values that name the coupling", "program": "dft", "known_error": "In our tests on 44 semiconductors without heavy atoms, none an oxide, G₀W₀ from r²SCAN missed the measured band gap by 0.15 eV on average, and was more often too wide."}, "notes": ["For the gap with spin–orbit coupling, each band edge is moved as the coupling moves it in r²SCAN.", "The DFT code gives the quasiparticle levels, and our own scripts extrapolate them in plane waves and k-points and interpolate them onto a denser mesh of k-points."], "values": {"band_gap_eV": 2.35, "gap_type": "direct", "valence_top_at": "Γ", "conduction_bottom_at": "Γ", "least_direct_gap_eV": 2.35, "numerical_error_eV": 0.06, "quasiparticle_weight_at_valence_top": 0.78, "quasiparticle_weight_at_conduction_bottom": 0.79, "gap_between_the_same_states_in_r²SCAN_eV": 1.69, "gap_between_the_same_states_with_bare_exchange_eV": 7.2, "band_gap_with_spin_orbit_eV": 2.28, "least_direct_gap_with_spin_orbit_eV": 2.28}, "structure": {"cell": {"a": 3.937, "c": 19.294}, "sites": [["Ga", "3a", 0, 0, 0], ["Al", "3a", 0, 0, 0.4957], ["As", "3a", 0, 0, 0.8729], ["P", "3a", 0, 0, 0.3728]], "relaxed_in": "r²SCAN", "starting_structure": "a calculated one from the Alexandria database"}, "ground_state": {"method": "r²SCAN", "program": "dft", "energy_above_hull_meV_per_atom": 32, "band_gap_eV": 1.69, "magnetic_order": "none"}, "notes_on_the_results": {"notes": ["On 196 k-points, with the screening and the empty bands cut off at 100 eV, G₀W₀'s gap is an unconverged 2.30 eV. Extrapolating the mesh, from 128 and 196 points, changes that by +0.02 eV. Extrapolating the basis, by runs with harder PAW files and cutoffs of up to 400 eV on a coarser mesh, and by a remainder that is fitted to higher cutoffs in small cells, changes it by +0.04 eV. The numerical error is about ±0.06 eV, mostly from the basis."]}, "run_times": {"this_property": ["G₀W₀@r²SCAN quasiparticle energies with their ground state, 7 runs (4 atoms): from 5 s (4 k-points, 214 bands, 100 eV screening cutoff) to 41 s (196 k-points, 214 bands, 100 eV screening cutoff) on 4 vCPUs (AMD EPYC), summing to 2.1 min.", "r²SCAN single point with band energies (4 atoms, 108 k-points, bands at 41 k-points): 5 s on 4 vCPUs (AMD EPYC 9R45).", "r²SCAN+SOC single point with band energies (4 atoms, 108 k-points, with a search for the band edges over many further k-points): 10 s on 4 vCPUs (Intel Xeon 6975P-C).", "Together these used 9.3 vCPU-minutes."]}}